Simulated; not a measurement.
{"series": "Metals' own adatoms on metals' fcc (100) faces", "what_changes": "the metal", "about": "These values are gathered from the members' own records, and the series may have further members that aren't given here. A pair of members is compared in the methods that have both. The methods disagree on it if two put it in opposite orders, each by more than any stated margin, and it's otherwise too close to tell if one is within that margin. Signs are counted likewise. A percentage is null where the mean size is within the margin. Agreement between methods doesn't show that they're right.", "quantities": [{"quantity": "barrier for hopping, in the easiest direction, in eV", "methods_and_checks": ["Plane-wave PAW in the DFT code. Sites and paths were searched on a learned potential that was corrected to each member's first method, and were converged in every semilocal one, while any hybrid's values are single points. A barrier for hopping is the highest saddle on the lowest route that was found from the adatom's lowest site to a copy of it, less that site's energy. On flat faces, mostly of metals, r²SCAN+rVV10's barriers have a median error of 26% against 87 measurements, which misses our mark of 20%."], "members": [{"member": "Al(100)", "r²SCAN+rVV10": 0.636, "PBEsol": 0.61, "RPBE": 0.574}, {"member": "fcc Co(100)", "RPBE": 0.682, "r²SCAN+rVV10": 0.597}, {"member": "Ni(100)", "RPBE": 0.703, "r²SCAN+rVV10": 0.759}, {"member": "Cu(100)", "r²SCAN+rVV10": 0.624, "PBEsol": 0.63, "RPBE": 0.514}, {"member": "Rh(100)", "note": "Its own record lists a doubt.", "r²SCAN+rVV10": 0.937, "PBEsol": 1.012, "RPBE": 0.859}, {"member": "Pd(100)", "note": "Its own record lists a doubt.", "PBEsol": 0.832, "r²SCAN+rVV10": 0.818, "RPBE": 0.659}, {"member": "Ag(100)", "r²SCAN+rVV10": 0.542, "PBEsol": 0.564, "RPBE": 0.398}, {"member": "Ir(100)", "r²SCAN+rVV10": 1.238, "PBEsol": 1.228, "RPBE": 1.069}, {"member": "Pt(100)", "r²SCAN+rVV10": 1.111, "PBEsol": 1.169, "RPBE": 0.954}, {"member": "Au(100)", "r²SCAN+rVV10": 0.714, "PBEsol": 0.744, "RPBE": 0.525}], "agreement": {"margin": 0.02, "RPBE against r²SCAN+rVV10": {"on_each_member's_sign": {"agree": 10, "disagree": 0}, "on_each_pair's_order": {"agree": 37, "disagree": 6, "too_close_to_tell": 2}, "mean_difference": -0.104, "mean_absolute_difference_as_percent_of_the_mean_size": 15.2, "mean_absolute_difference_in_changes_between_members_as_percent_of_their_mean_size": 33.4}, "PBEsol against r²SCAN+rVV10": {"on_each_member's_sign": {"agree": 8, "disagree": 0}, "on_each_pair's_order": {"agree": 27, "disagree": 0, "too_close_to_tell": 1}, "mean_difference": 0.0211, "mean_absolute_difference_as_percent_of_the_mean_size": 3.6, "mean_absolute_difference_in_changes_between_members_as_percent_of_their_mean_size": 13.6}}}, {"quantity": "barrier for exchange with a surface atom, in eV", "methods_and_checks": ["Plane-wave PAW in the DFT code. Sites and paths were searched on a learned potential that was corrected to each member's first method, and were converged in every semilocal one, while any hybrid's values are single points. In an exchange the adatom takes a surface atom's place, and that atom becomes the adatom. On flat faces, mostly of metals, r²SCAN+rVV10's barriers have a median error of 26% against 87 measurements, which misses our mark of 20%."], "members": [{"member": "Al(100)", "r²SCAN+rVV10": 0.244, "PBEsol": 0.171, "RPBE": 0.115}, {"member": "Ni(100)", "RPBE": 1.044, "r²SCAN+rVV10": 1.181}, {"member": "Cu(100)", "r²SCAN+rVV10": 0.918, "PBEsol": 0.918, "RPBE": 0.77}, {"member": "Rh(100)", "note": "Its own record lists a doubt.", "r²SCAN+rVV10": 1.143, "PBEsol": 1.326, "RPBE": 1.084}, {"member": "Pd(100)", "note": "Its own record lists a doubt.", "PBEsol": 0.934, "r²SCAN+rVV10": 1.001, "RPBE": 0.843}, {"member": "Ag(100)", "r²SCAN+rVV10": 0.702, "PBEsol": 0.753, "RPBE": 0.532}, {"member": "Ir(100)", "r²SCAN+rVV10": 0.594, "PBEsol": 0.709, "RPBE": 0.53}, {"member": "Pt(100)", "r²SCAN+rVV10": 0.408, "PBEsol": 0.46, "RPBE": 0.367}, {"member": "Au(100)", "r²SCAN+rVV10": 0.296, "PBEsol": 0.35, "RPBE": 0.209}], "agreement": {"margin": 0.02, "RPBE against r²SCAN+rVV10": {"on_each_member's_sign": {"agree": 9, "disagree": 0}, "on_each_pair's_order": {"agree": 34, "disagree": 1, "too_close_to_tell": 1}, "mean_difference": -0.11, "mean_absolute_difference_as_percent_of_the_mean_size": 15.3, "mean_absolute_difference_in_changes_between_members_as_percent_of_their_mean_size": 13.2}, "PBEsol against r²SCAN+rVV10": {"on_each_member's_sign": {"agree": 8, "disagree": 0}, "on_each_pair's_order": {"agree": 27, "disagree": 0, "too_close_to_tell": 1}, "mean_difference": 0.0394, "mean_absolute_difference_as_percent_of_the_mean_size": 11.2, "mean_absolute_difference_in_changes_between_members_as_percent_of_their_mean_size": 25.0}}}, {"quantity": "adsorption energy, in eV", "methods_and_checks": ["Plane-wave PAW in the DFT code. Sites and paths were searched on a learned potential that was corrected to each member's first method, and were converged in every semilocal one, while any hybrid's values are single points. An adsorption energy is from the clean slab and the free atom, and is negative where the atom binds. Against 26 measured adsorption energies of metal atoms, nearly all on metals, r²SCAN+rVV10's median error is 26% (0.53 eV; always guessing the measured median gives 15%), and it binds too strongly in 21. That misses our mark of 10%."], "members": [{"member": "Al(100)", "r²SCAN+rVV10": -3.198, "PBEsol": -3.303, "RPBE": -2.803}, {"member": "fcc Co(100)", "RPBE": -3.704, "r²SCAN+rVV10": -3.904}, {"member": "Ni(100)", "RPBE": -3.522, "r²SCAN+rVV10": -4.167}, {"member": "Cu(100)", "r²SCAN+rVV10": -3.412, "PBEsol": -3.362, "RPBE": -2.49}, {"member": "Rh(100)", "note": "Its own record lists a doubt.", "r²SCAN+rVV10": -4.967, "PBEsol": -5.741, "RPBE": -4.318}, {"member": "Pd(100)", "note": "Its own record lists a doubt.", "PBEsol": -3.772, "r²SCAN+rVV10": -3.782, "RPBE": -2.627}, {"member": "Ag(100)", "r²SCAN+rVV10": -2.579, "PBEsol": -2.518, "RPBE": -1.672}, {"member": "Ir(100)", "r²SCAN+rVV10": -6.714, "PBEsol": -7.393, "RPBE": -5.837}, {"member": "Pt(100)", "r²SCAN+rVV10": -5.716, "PBEsol": -5.949, "RPBE": -4.606}, {"member": "Au(100)", "r²SCAN+rVV10": -3.439, "PBEsol": -3.361, "RPBE": -2.295}], "agreement": {"margin": 0.02, "all methods": {"on_each_member's_sign": {"agree": 10, "disagree": 0}, "on_each_pair's_order": {"agree": 40, "disagree": 5}}, "RPBE against r²SCAN+rVV10": {"on_each_member's_sign": {"agree": 10, "disagree": 0}, "on_each_pair's_order": {"agree": 40, "disagree": 5}, "mean_difference": 0.8, "mean_absolute_difference_as_percent_of_the_mean_size": 19.1, "mean_absolute_difference_in_changes_between_members_as_percent_of_their_mean_size": 26.2}, "PBEsol against r²SCAN+rVV10": {"on_each_member's_sign": {"agree": 8, "disagree": 0}, "on_each_pair's_order": {"agree": 27, "disagree": 0, "too_close_to_tell": 1}, "mean_difference": -0.199, "mean_absolute_difference_as_percent_of_the_mean_size": 5.9, "mean_absolute_difference_in_changes_between_members_as_percent_of_their_mean_size": 22.8}}}]}